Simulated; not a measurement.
{"formula": "YPt2Ga2", "space_group": "I4/mmm", "property": "orbital make-up of the electronic states", "method": {"name": "r²SCAN, with Löwdin's projections of the states", "program": "our DFT code", "known_error": "In our tests on 61 crystals, our DFT code and VASP agreed within 0.05 eV on a centre and 1 point on a share nine times in ten, but another choice of orbitals often changes a share by 10 to 60% of itself, and typically moves a centre by 0.1 eV, or by 0.3 for an early metal's d and 0.7 for a metal's p."}, "notes": ["Our DFT code projects the states on free atoms' orbitals, made orthogonal by Löwdin's method, and our own script averages over energy, so counts and shares are approximate.", "A shell's centre is the mean energy of the middle 80% of its filled states, over all its element's atoms, and its marks are the means around their 10% and 90% points. Its count includes its share of the bonds, so a formally empty shell has one too.", "Energies are from the Fermi level, and states are counted down to −12 eV, or −17 for Y 4d, Ga 4s and Ga 4p. A shell may have gaps between its marks, so its centre is a mean and needn't be a level. Weight in a distant band can pull a mark far out, and the centre too.", "Densities of states are of both spins, and are converged to about 5%, except beside narrow peaks and in dips. Those at the Fermi level are averaged over about 0.1 eV, so beside a steep edge they take in its tail.", "The rest of the states lies in shells that aren't named, such as most elements' outer s, or in no orbital, as between the atoms. Most metals' empty p shells aren't projected on, so their neighbours' counts and shares take in part of that weight.", "The d shell of Y is wide enough to take in part of the neighbours' states, so its weight in the filled states and at the Fermi level can be too high.", "These states are calculated without spin–orbit coupling, which would split Pt 5d."], "caution": "The crystal's structure or ground state is in some doubt; see the notes after the results.", "structure": {"cell": {"a": 3.999, "c": 11.622}, "sites": [["Y", "2a", 0, 0, 0], ["Pt", "4e", 0, 0, 0.385], ["Ga", "4d", 0, 0.5, 0.25]], "relaxed_in": "r²SCAN", "starting_structure": "a calculated one from the Alexandria database"}, "values": {"filled_shells": {"Y 4d": {"electrons_per_atom": 1.8, "centre_eV": -2.89, "lower_mark_eV": -6.2, "upper_mark_eV": -0.3}, "Pt 5d": {"electrons_per_atom": 9.0, "centre_eV": -3.82, "lower_mark_eV": -5.4, "upper_mark_eV": -2.1}, "Ga 4s": {"electrons_per_atom": 1.1, "centre_eV": -7.21, "lower_mark_eV": -10.2, "upper_mark_eV": -1.9}, "Ga 4p": {"electrons_per_atom": 2.2, "centre_eV": -4.14, "lower_mark_eV": -8.4, "upper_mark_eV": -0.6}}, "states_at_the_fermi_level_per_eV_per_atom": 0.5, "mean_states_per_eV_per_atom_in_ranges_from_the_fermi_level": {"−1.5 to 0 eV": 0.45, "−0.3 to 0 eV": 0.48, "0 to 0.3 eV": 0.53, "0 to 1.5 eV": 0.45}, "shares_at_the_fermi_level_percent": {"Ga 4p": 33, "Y 4d": 25, "Pt 5d": 24, "Ga 4s": 5, "the rest": 13}, "states_at_the_fermi_level_per_eV_per_atom_of_its_element": {"Y 4d": 0.63, "Pt 5d": 0.29, "Ga 4s": 0.068, "Ga 4p": 0.41}}, "ground_state": {"method": "r²SCAN", "program": "our DFT code", "energy_above_hull_meV_per_atom": 55, "magnetic_order": "none"}, "notes_on_the_results": {"notes": ["Within 1.5 eV of the Fermi level the density of states, per eV and atom and averaged over about 0.1 eV, is highest (0.55) at +0.50 eV. Within 1.5 eV of the Fermi level it is lowest (0.24) at the upper end of that range.", "The remaining notes are on the crystal's structure and ground state.", "Another structure of this formula, one from Alexandria in space group P4/nmm, lies 49 meV per atom below the crystal."]}, "run_times": {"this_property": ["Our DFT code, r²SCAN single point with density of states (5 atoms, 9×9×9 k-mesh, 17×17×17 k-mesh for the density of states): 18 s on 4 vCPUs (AMD EPYC)."]}}